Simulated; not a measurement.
{"formula": "PdH", "space_group": "Fm-3m", "property": "relaxed structure and ground state", "method": {"name": "B3LYP", "program": "dft", "in_general": "The crystal is relaxed with density functional theory in a plane-wave PAW code, using B3LYP, a hybrid functional that was fitted to molecules, with a fifth of exact exchange, with spin. DFT starts from a learned potential's guess (PET-MAD or PET-OMat) where that lies near the starting structure, and from the starting structure too where the guess goes far. A few collinear magnetic orders are tried wherever a moment survives, and the relaxation keeps the starting symmetry unless such an order lowers it. All this is at 0 K, for perfectly ordered crystals, without zero-point energy, spin–orbit coupling, a Hubbard U or long-range dispersion forces. Here r²SCAN relaxes each crystal first and searches its magnetic orders. B3LYP then relaxes it again on a coarser k-mesh, and its energy is corrected to the usual mesh by the change that r²SCAN shows between the two. In HSE06, where we tested it, that leaves an error of about 2 meV per atom in an insulator, and up to 20 in a metal. Where both functionals give a crystal no moments and a gap of over 0.15 eV, and r²SCAN shows that the coarser mesh displaces its structure, that is corrected in the same way."}, "notes": ["B3LYP began from r²SCAN's result, and ran on a coarser k-mesh. Its energy is corrected to the usual mesh by the change that r²SCAN shows between the two, which in a metal leaves it uncertain by 5 to 20 meV per atom."], "structure": {"cell": {"a": 4.167}, "sites": [["Pd", "4a", 0, 0, 0], ["H", "4b", 0.5, 0.5, 0.5]], "relaxed_in": "B3LYP", "starting_structure": "a measured one from the Crystallography Open Database", "before_relaxation": {"space_group": "Fm-3m", "cell": {"a": 4.085}, "sites": [["Pd", "4a", 0, 0, 0], ["H", "4b", 0.5, 0.5, 0.5]]}}, "values": {"volume_Å3_per_atom": 9.05, "density_g_per_cm3": 9.86, "formation_energy_eV_per_atom": 0.009, "band_gap_eV": 0.0, "magnetic_order": "none"}, "measured": ["Measured at an unlisted temperature: a = 4.085 Å (Schirber and Morosin, Physical Review B 12, 117, 1975; COD 1539199). The relaxed volume is 6.1% larger."], "notes_on_the_results": {"notes": ["Relaxed PdH: space group Fm-3m, 2 atoms in the primitive cell, 9.05 Å³ per atom, 9.86 g/cm³", "Neighbours: Pd has 6 H at 2.08 Å and 12 Pd at 2.95 Å [PdH₆ octahedron]. H has 6 Pd at 2.08 Å.", "Formation energy: 0.009 eV per atom, from fcc Pd (space group Fm-3m, ferromagnetic in the lowest state that our search found in B3LYP, unlike the real metal) and H₂ molecules.", "Magnetism: no moments. No lower state with moments came from a search in r²SCAN, or from a start with high spins in B3LYP.", "r²SCAN had relaxed the crystal to 8.62 Å³ per atom.", "Band gap (B3LYP): none, so it is a metal."]}, "run_times": {"this_calculation": ["r²SCAN single point, 6 runs (2 atoms): from 3 s (15×15×15 k-mesh, spin-polarised, light settings) to 8 s (14×14×14 k-mesh) on 4 vCPUs, summing to 30 s.", "r²SCAN relaxation, 3 runs (2 atoms): from 5 s (23×23×23 k-mesh, 4 steps) to 14 s (17×17×17 k-mesh, spin-polarised, 5 steps) on 4 vCPUs, summing to 28 s.", "B3LYP single point, 4 runs (2 atoms, 14×14×14 k-mesh): from 16 s to 49 s (spin-polarised) on 16 vCPUs (AMD EPYC), summing to 2.1 min.", "PBEsol+U single point (2 atoms, 5×5×5 k-mesh, spin-polarised): 6 s on 4 vCPUs (Intel Xeon).", "B3LYP relaxation (2 atoms, 14×14×14 k-mesh, 5 steps): 97 s on 16 vCPUs (AMD EPYC).", "Together these used 63 vCPU-minutes."]}}